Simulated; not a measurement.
{"subject": "Diffusion of one W adatom on Ta(110) with Ag in a quarter of its top layer", "series": ["Adatoms on Ta(110) with Ag in a quarter of its top layer, in which the adatom changes", "W adatoms on Ta(110), with a solute in a quarter of its top layer, in which the solute changes"], "substrate": "The cell has Ag₄Ta₆₀ and one adatom, in 11.41 × 11.41 Å at 109°, and is 22.5 Å high. It was cut from the bcc crystal (a = 3.294 Å in r²SCAN+rVV10), with close-packed rows along x, and its lowest 32 atoms are held. The added element's arrangement is a chosen model, p(2×2), and wasn't compared with others, such as mixed, clustered or misfitted ones. The clean slab was relaxed in each semilocal method, also from one random shake, which found nothing lower by over 0.02 eV. No other reconstruction was tried, whatever the real face does.", "method": {"r²SCAN+rVV10": "Plane-wave PAW in the DFT code, with a cutoff of 450 eV (the middle of a smooth one), 3 × 3 k-points centred on Γ, Gaussian smearing of 0.15 eV extrapolated to zero, and a dipole correction. Spin is collinear, with a free moment. Each site and saddle is converged to 0.03 eV/Å on DFT's own forces, and each saddle's DFT curvature along its path is negative or nearly zero, unless a doubt says otherwise. Forces had an SCF tolerance of 1e-6 eV an atom, which is looser than the default. Each energy had the default, and the program's search for lower electronic states.", "PBEsol": "Converged in the same way at its own lattice constant (-0.4%), with a cutoff of 420 eV. Its points began at r²SCAN+rVV10's, and it had no search of its own for other sites or paths.", "RPBE": "Converged in the same way at its own lattice constant (+1.4%), with a cutoff of 420 eV. r²SCAN+rVV10's points didn't give its barriers, so it had a search of its own, from those paths.", "search": "The learned potential PET-MAD-S v1.6.0 and then PET-OMAD-S v1.0.0, corrected to this case's 27 r²SCAN+rVV10 points, proposed the structures. From 13 unlike places it found 2 sites and traced 5 paths between sites, and 5 exchanges with one surface atom, of which DFT followed the lowest if it came within about 0.6 eV of the hops. Every energy here is DFT's, but which sites a saddle joins, and the stability of each point in other directions, rest on that corrected potential.", "left_out": "The energies have no zero-point or thermal part, and no spin–orbit coupling. The cell is neutral, and the surface has no defects but those named."}, "known_errors": ["No measurement on a strained, capped, alloyed or partly covered metal was compared. Against 87 measured barriers on flat faces, mostly of metals, r²SCAN+rVV10's median error is 26% (0.08 eV), more often too high than too low, which misses our mark of 20%. Between cases that share an adatom or a substrate and differ by over 0.1 eV, it has the right order in 169 of 186 pairs, with a mean error of 47% of the mean difference. The measurements have errors too, and those of different laboratories sometimes differ severalfold. On the 67 that all three have, the median errors are 25% in r²SCAN+rVV10, 26% in PBEsol and 19% in RPBE.", "Against 26 measured adsorption energies of metal atoms, nearly all on metals, r²SCAN+rVV10's median error is 26% (0.53 eV; always guessing the measured median gives 15%), and it binds too strongly in 21. That misses our mark of 10%.", "A harder search from other starts, begun on another potential, was made for 24 random cases of this sort. It changed none of 31 barriers by over 0.03 eV, and 2 more had a value in only one of the searches. Rearranged structures are only met by chance, and it met one over 0.1 eV below the usual search's lowest in 1 of those cases. In one its lowest site was 1.6 eV (20%) higher.", "In 15 random cases on flat metals, two more layers with a finer k-mesh and more vacuum changed barriers by a mean of 0.01 eV (2% of their mean size) and at most 0.03 eV, and adsorption energies by a mean of 0.04 eV (1% or less of their mean size) and at most 0.14 eV. In 1 case the larger cell gave no barrier. In one more the two cells' lowest sites were unlike structures, 2.8 eV apart.", "In 11 random cases on flat metals, a wider cell changed barriers by a mean of 0.01 eV (3% of their mean size) and at most 0.07 eV, and adsorption energies by a mean of 0.04 eV (1% of their mean size) and at most 0.11 eV. In one more the two cells' lowest sites were unlike structures, 1.1 eV apart."], "meanings": "An adsorption energy is from the clean slab and the free atom, and is negative where the atom binds. A barrier for hopping is the highest saddle on the lowest route that was found from the adatom's lowest site to a copy of it, less that site's energy. A structure counts as rearranged, and not as a site, if an atom of the slab has left its place, or if the adatom lies over 2 Å below where it would touch the slab from above (by covalent radii). In an exchange the adatom takes a surface atom's place, and that atom becomes the adatom. Its barrier also counts from the lowest site.", "energies_eV": {"barrier for hopping, in the easiest direction": {"r²SCAN+rVV10": 1.364, "PBEsol": 1.318, "RPBE": 1.363}, "barrier for exchange with a surface atom": {"r²SCAN+rVV10": 0.705, "PBEsol": 0.733}, "adsorption energy": {"r²SCAN+rVV10": -5.795, "PBEsol": -6.566, "RPBE": -5.427}, "energy after an exchange, from the adatom's lowest site": {"r²SCAN+rVV10": -2.971}}, "not_found": ["The barrier for exchange with a surface atom isn't given in RPBE. Its saddle lies 0.55 eV above the lowest site, but it begins at another site, and in RPBE the lowest way to there that was traced takes about 0.93 eV."], "agreement_between_methods": ["The barrier for hopping spans 0.046 eV among these 3 methods, or 3% of their mean size.", "The adsorption energy spans 1.139 eV among these 3 methods, or 19% of their mean size.", "Of the easiest hop and exchange, exchange is lower in r²SCAN+rVV10 and PBEsol.", "They agree on the sign of each energy that more than one of them gives."], "rates_per_second": {"about": "At 25, 100, 250 and 400 °C, for crossing one copy of that saddle from the site that its barrier counts from, by transition-state theory with no tunnelling or recrossing. Every method takes r²SCAN+rVV10's prefactors, which treat the adatom alone, on a held slab, as a quantum harmonic oscillator. The prefactors haven't been checked against measurements, and an error of 0.1 eV in a barrier changes a rate 49-fold at 25 °C and 5.6-fold at 400 °C.", "hopping, in the easiest direction": {"prefactor": "3.1e12, 3.1e12, 3.1e12, 3.1e12 (from vibrations of 2.9, 3.3 and 4.6 THz at the site, and 3.2 and 4.6 THz across the saddle)", "r²SCAN+rVV10": "2.7e-11, 1.2e-6, 2.2e-1, 1.9e2", "PBEsol": "1.6e-10, 4.9e-6, 6.2e-1, 4.2e2", "RPBE": "2.9e-11, 1.2e-6, 2.3e-1, 1.9e2", "fastest_over_slowest": "6, 4.2, 2.8, 2.2"}, "exchange with a surface atom": {"prefactor": "3.1e12, 3.1e12, 3.1e12, 3.1e12 (assumed to be that for hopping in the easiest direction, so these rates may be tenfold off or more)", "r²SCAN+rVV10": "3.8e0, 9.4e2, 5.0e5, 1.6e7", "PBEsol": "1.3e0, 3.9e2, 2.7e5, 1.0e7", "fastest_over_slowest": "3, 2.4, 1.9, 1.6"}}, "routes_in_r²SCAN+rVV10": {"barrier for hopping, in the easiest direction": "Routes of this height span the whole plane. On the corrected potential one of them has 2 moves, of 2.5 and 3.2 Å, and advances by (-5.7, 0.0) Å.", "barrier for exchange with a surface atom": "On the corrected potential the Ag atom that is pushed out ends 3.5 Å from where the adatom was."}, "sites_and_saddles_in_r²SCAN+rVV10": {"lowest site": {"place": "0.2 Å from a long bridge (the lattice's own site)", "nearest_neighbours_A": "1 Ta at 2.40, 2 Ta at 2.60, 1 Ag at 2.62", "height_over_the_clean_slab's_outermost_atom_A": 1.43, "most_displaced_atom_of_the_slab": "Ta, by 0.42 Å", "adatom's_Bader_charge_e": -0.47, "adatom's_Hirshfeld_moment_muB": 0.0, "change_in_the_work_function_eV": -0.22, "atoms_around_the_adatom_A": "W 0.00 0.00 0.00; Ta 1.06 1.50 -1.55; Ta 1.65 -1.42 -1.43; Ta -1.88 1.08 -1.43; Ag -1.27 -1.80 -1.41; Ta -0.12 -0.17 -3.60"}, "saddle of the hop": {"energy_over_the_lowest_site_eV": 1.364, "place": "0.2 Å from a short bridge", "nearest_neighbours_A": "1 Ta at 2.34, 1 Ag at 2.53", "height_over_the_clean_slab's_outermost_atom_A": 1.72, "most_displaced_atom_of_the_slab": "Ta, by 0.34 Å", "adatom's_Bader_charge_e": -0.32, "adatom's_Hirshfeld_moment_muB": 0.3, "cell's_moment_muB": 0.38, "change_in_the_work_function_eV": -0.27, "adatom's_rough_share_of_the_motion_along_the_path": 0.91, "atoms_around_the_adatom_A": "W 0.00 0.00 0.00; Ta 0.68 -1.24 -1.87; Ag -0.61 1.70 -1.77; Ta -2.15 -0.98 -1.61; Ta 2.19 1.43 -1.69; Ta 3.53 -1.15 -1.70; Ta -3.40 1.58 -1.77"}, "saddle of the exchange": {"energy_over_the_lowest_site_eV": 0.705, "nearest_neighbours_A": "1 Ta at 2.40, 2 Ta at 2.55, 1 Ag at 2.65", "height_over_the_clean_slab's_outermost_atom_A": 1.27, "most_displaced_atom_of_the_slab": "Ag, by 1.65 Å, with its neighbours 1 W at 2.65, 2 Ta at 2.75, 1 Ta at 2.83 Å", "adatom's_Bader_charge_e": -0.55, "adatom's_Hirshfeld_moment_muB": 0.0, "change_in_the_work_function_eV": -0.05, "adatom's_rough_share_of_the_motion_along_the_path": 0.23, "atoms_around_the_adatom_A": "W 0.00 0.00 0.00; Ta -1.13 -1.61 -1.38; Ta -1.75 1.34 -1.29; Ta 1.85 -1.20 -1.29; Ag 1.53 2.16 0.09; Ta 0.08 0.11 -3.32"}, "end of the exchange": {"energy_over_the_lowest_site_eV": -2.971, "nearest_neighbours_A": "2 Ta at 2.70, 1 Ta at 2.72, 2 Ta at 2.73, 1 Ag at 2.74, 1 Ta at 2.75, 2 Ta at 3.20", "height_over_the_clean_slab's_outermost_atom_A": -0.08, "most_displaced_atom_of_the_slab": "Ag, by 2.63 Å, with its neighbours 1 W at 2.74, 1 Ta at 2.78, 2 Ta at 3.02 Å", "place": "in the place of the atom that it pushed out", "adatom's_Bader_charge_e": -0.79, "adatom's_Hirshfeld_moment_muB": 0.0, "change_in_the_work_function_eV": -0.16, "atoms_around_the_adatom_A": "W 0.00 0.00 0.00; Ta -2.70 0.02 0.05; Ta 0.92 -2.54 0.05; Ta -0.92 -1.30 -2.21; Ta 2.73 0.09 0.08; Ta -0.83 2.60 0.08; Ag 0.95 1.35 2.18; Ta 0.98 1.39 -2.16; Ta 1.94 -1.30 -2.19; Ta -1.87 1.40 -2.19; Ta -1.88 -2.65 0.06; Ta 1.99 2.81 0.06"}, "other site 1": {"energy_over_the_lowest_site_eV": 0.083, "place": "0.2 Å from a long bridge (the lattice's own site)", "nearest_neighbours_A": "2 Ta at 2.47, 1 Ta at 2.65", "height_over_the_clean_slab's_outermost_atom_A": 1.64, "most_displaced_atom_of_the_slab": "Ag, by 0.20 Å", "adatom's_Bader_charge_e": -0.49, "adatom's_Hirshfeld_moment_muB": 0.0, "change_in_the_work_function_eV": -0.22, "atoms_around_the_adatom_A": "W 0.00 0.00 0.00; Ta -1.18 -1.26 -1.77; Ta 0.79 1.53 -1.77; Ta 1.74 -1.23 -1.58; Ag -2.05 1.45 -1.45; Ta -0.18 0.13 -4.01"}}, "in_the_other_searches": {"RPBE": {"lowest site": {"place": "0.3 Å from a long bridge (the lattice's own site)", "nearest_neighbours_A": "2 Ta at 2.51, 1 Ta at 2.65", "size_of_the_adatom's_moment_muB": 0.0}, "saddle of the easiest hop": {"place": "0.3 Å from a short bridge", "nearest_neighbours_A": "1 Ta at 2.37, 1 Ag at 2.57", "size_of_the_adatom's_moment_muB": 0.0}}}, "clean_surface": {"work_function_eV": {"r²SCAN+rVV10": 4.55, "PBEsol": 4.51, "RPBE": 4.26}, "top_layer's_d_band_centre_from_the_Fermi_level_eV": {"r²SCAN+rVV10": {"Ag": -4.89, "Ta": 1.05}}}, "free_atom": {"moment_muB": {"r²SCAN+rVV10": 6.0, "PBEsol": 6.0, "RPBE": 6.0}, "note": "Each is that method's lowest state, while the real atom has 4 unpaired electrons (by ASE's table)."}, "run_times": ["r²SCAN+rVV10 relaxation of a bulk metal in the DFT code (1 atoms): 12 s on 8 vCPUs (AMD EPYC).", "r²SCAN+rVV10 relaxation of a clean slab (64 atoms): 914 s on 16 vCPUs (AMD EPYC).", "search for sites and paths on the learned potential PET-MAD-S v1.6.0 (65 atoms): 294 s on 8 vCPUs (AMD EPYC).", "r²SCAN+rVV10 single points that steer the search in the DFT code, 5 runs (65 atoms): 1,053 to 1,265 s each on 16 vCPUs (AMD EPYC 9755, Intel Xeon 6975P-C).", "search for sites and paths on the learned potential PET-OMAD-S v1.0.0, corrected to the DFT points so far, 5 runs (65 atoms): 224 to 927 s each on 8 vCPUs (AMD EPYC).", "r²SCAN+rVV10 points that settle a minimum, and its search for lower states, in the DFT code, 3 runs (65 atoms): 1,574 to 1,947 s each on 16 vCPUs (AMD EPYC, Intel Xeon).", "r²SCAN+rVV10 points that settle a saddle, and its search for lower states, in the DFT code, 2 runs (65 atoms): 3,964 to 4,335 s each on 16 vCPUs (AMD EPYC, Intel Xeon).", "r²SCAN+rVV10 single point of a clean slab, with the search for lower states, in the DFT code (64 atoms): 2,824 s on 16 vCPUs (Intel Xeon).", "r²SCAN+rVV10 states of a free atom in the DFT code (1 atoms): 31 s on 8 vCPUs (AMD EPYC).", "r²SCAN+rVV10 single points for the adatom's vibrations in the DFT code, 2 runs (65 atoms): 2,131 to 2,986 s each on 16 vCPUs (AMD EPYC, Intel Xeon).", "PBEsol relaxation of a bulk metal in the DFT code (1 atoms): 8 s on 8 vCPUs (AMD EPYC).", "PBEsol relaxation of a clean slab, 2 runs (64 atoms): 102 to 977 s each on 16 vCPUs (Intel Xeon, Intel Xeon Platinum 8259CL).", "PBEsol single point of a clean slab, with the search for lower states, in the DFT code (64 atoms): 547 s on 16 vCPUs (Intel Xeon).", "PBEsol states of a free atom in the DFT code (1 atoms): 13 s on 8 vCPUs (AMD EPYC).", "PBEsol points that settle a minimum, and its search for lower states, in the DFT code, 2 runs (65 atoms): 920 to 1,187 s each on 16 vCPUs (AMD EPYC, Intel Xeon).", "PBEsol points that settle a saddle, and its search for lower states, in the DFT code, 2 runs (65 atoms): 1,119 to 1,347 s each on 16 vCPUs (Intel Xeon).", "RPBE relaxation of a bulk metal in the DFT code (1 atoms): 9 s on 8 vCPUs (AMD EPYC).", "RPBE relaxation of a clean slab, 2 runs (64 atoms): 197 to 717 s each on 16 vCPUs (Intel Xeon).", "RPBE single point of a clean slab, with the search for lower states, in the DFT code (64 atoms): 1,213 s on 16 vCPUs (AMD EPYC 9755).", "RPBE states of a free atom in the DFT code (1 atoms): 13 s on 8 vCPUs (AMD EPYC).", "RPBE points that settle a minimum, and its search for lower states, in the DFT code, 3 runs (65 atoms): 803 to 1,818 s each on 16 vCPUs (AMD EPYC, Intel Xeon).", "RPBE points that settle a saddle, and its search for lower states, in the DFT code, 2 runs (65 atoms): 1,066 to 1,625 s each on 16 vCPUs (AMD EPYC).", "RPBE single points that steer the search in the DFT code, 2 runs (65 atoms): 170 to 484 s each on 16 vCPUs (AMD EPYC 9755, Intel Xeon 6975P-C)."]}